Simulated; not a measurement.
{"formula": "Mn5Co", "space_group": "P4/mmm", "property": "optical response and colour of a metal", "method": {"name": "r²SCAN", "program": "dft", "known_error": "In our tests on 21 metals, its reflectance near 633 nm missed the measured one by 4 percentage points in the median, but by 19 to 28 in copper, TiN and AuAl₂, and in an earlier test by 38 in VN."}, "notes": ["The spectrum is that of independent particles, without local fields or spin–orbit coupling. The free electrons' damping isn't calculated, but taken as 0.1 eV. The transitions between bands are smeared by 0.1 eV, and their lifetimes, which would smooth peaks and dips, are left out.", "A reflectance is a flat surface's at normal incidence, and the colour is that of its mirror reflection in daylight. They and ε are means over polarisations. The film is free-standing and has that mean ε, and the sunlight is AM1.5G. The sphere is far smaller than the wavelength, and a value for a range is a mean over photon energy. The dip is the lowest clear local minimum from 390 to 750 nm, and its place is only rough.", "These are the figures of the magnetic order that is given, and can change much with that order. The plasma energy and colour can be far off if the moments are false.", "The lowest plasmon is taken as the first energy at which ε₁ rises through zero with an ε₂ under 2, or under 5 if that zero is sharp. The strongest peak of energy loss can lie far higher. Over 8 eV ε₁ often grazes zero, so the plasmon can be many eV wide, and another zero could have counted. Its energy hasn't been tested against measurement.", "The remaining notes are on the crystal's structure and ground state.", "r²SCAN puts the magnetic metals Cr, Fe and Co too low in energy beside many of their compounds, so one that has been made can seem unstable, most of all where that element is among its competing phases.", "r²SCAN can give a metal moments that are too large, or that the real one lacks, and can choose the wrong order.", "r²SCAN's large moments on Mn made several metals' volumes over 5% too large in our tests."], "caution": "The crystal's structure or ground state is in some doubt; see the notes after the results.", "structure": {"cell": {"a": 2.948, "c": 9.433}, "sites": [["Mn", "1a", 0, 0, 0], ["Mn", "2g", 0, 0, 0.353], ["Mn", "2h", 0.5, 0.5, 0.1869], ["Co", "1d", 0.5, 0.5, 0.5]], "relaxed_in": "r²SCAN", "starting_structure": "a calculated one from the Alexandria database"}, "values": {"unscreened_plasma_energy_of_free_electrons_eV": 4.14, "least_unscreened_plasma_energy_over_polarisations_eV": 2.9, "polarisation_of_plasmon_and_onset": "across c", "lowest_plasmon_eV": 14.46, "interband_onset_eV": null, "reflectance_percent": {"450 nm": 47, "550 nm": 45, "633 nm": 49, "650 nm": 49}, "permittivity_at_633_nm": {"ε1": 3.0, "ε2": 17}, "dip_in_reflectance": {"wavelength_nm": 560, "reflectance_percent": 45}, "interband_ε2": {"0.5 eV": 40, "0.75 eV": 34, "1 eV": 27, "1.25 eV": 18, "1.5 eV": 15, "2 eV": 17, "3 eV": 16, "5 eV": 9.0}, "colour_CIELAB": {"L*": 74, "a*": 2, "b*": 0, "C*": 2}, "sunlight_absorbed_by_an_opaque_piece_percent": 46, "daylight_through_a_10_nm_film_percent": 28, "width_of_hyperbolic_range_eV": 0.0, "absorption_of_a_small_sphere_in_water_um2_per_um3": {"400 to 700 nm": 14, "700 to 1350 nm": 7.3}, "mean_interband_ε2_from_800_to_2500_nm": 26}, "ground_state": {"method": "r²SCAN", "program": "dft", "energy_above_hull_meV_per_atom": 12, "magnetic_order": "ferrimagnetic"}, "notes_on_the_results": {"notes": ["The free electrons' plasma energy is 4.14 eV (4.6 across c and 2.9 along c). The plasmon is given for light polarised across c, where the crystal conducts best. That polarisation's ε₁ first rises through zero at 1.36 eV, but with an ε₂ of 16 that is too damped to count as a plasmon. The lowest zero that is sharp, or has little loss, is the plasmon at 14.46 eV.", "For light polarised across c, the ε₂ of the transitions between bands is already over 1 at 0.3 eV, the lowest energy that is looked at, so no onset is given. A clear window, in which it stays under 1 just above the plasmon, is looked for only where the plasmon lies under 5 eV.", "At 633 nm, depending on the polarisation, it reflects 50% across c and 47% along c, a contrast of 3 points.", "The absorption of a small sphere of it in water has no strong, clear peak between 0.5 and 5 eV, but rises to 60 μm² per μm³ by 5 eV. The sphere's plasmon needs ε₁ near −3.5 and a small ε₂.", "From 0.47 eV to 0.88 eV, ε₁ is negative for one polarisation and positive for another, and that is the widest of several such stretches. But to count as hyperbolic it has to be larger in size than ε₂ in both, and no such range is 0.05 eV wide. Within that stretch it comes nearest at 0.68 eV, where ε is −37 + 32i across c and 10 + 52i along c.", "The remaining notes are on the crystal's structure and ground state.", "The crystal's relaxation moved far from the starting structure."]}, "run_times": {"this_property": ["r²SCAN single point with independent-particle optics (6 atoms, 1,152 k-points, 108 bands, k·p interpolation between the k-points, spin-polarised): 2.5 min on 4 vCPUs (Intel Xeon)."]}}